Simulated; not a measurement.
{"formula": "KLiBi2F8", "space_group": "P-1", "property": "effective masses", "method": {"name": "r²SCAN without spin–orbit coupling or phonons, as the bare bands' conductivity masses, averaged over each edge's carriers at 300 K", "program": "The DFT code and BoltzTraP2 26.3.1"}, "notes": ["A carrier's mass is the harmonic mean over directions.", "The distance to the next band is the least at one k-point, among the states within 0.1 eV of the edge.", "Spin–orbit coupling on its heavy atoms can change the masses markedly.", "Coordinates of k are in the reciprocal axes of the conventional cell.", "The remaining notes are on the crystal's structure and ground state.", "Without spin–orbit coupling, the gap in r²SCAN of a compound of Pb, Bi or Po can be far wider than the real one, as it is in PbTe and Bi₂Te₃.", "With spin–orbit coupling a gap in r²SCAN is usually too narrow, so it needn't be nearer the real one than the gap without."], "caution": "Some of these results are doubtful; see the notes after them.", "structure": {"cell": {"a": 4.094, "b": 5.831, "c": 7.724, "alpha": 96.06, "beta": 91.47, "gamma": 89.56}, "sites": [["K", "1a", 0, 0, 0], ["Li", "1b", 0, 0, 0.5], ["Bi", "2i", 0.4715, 0.4609, 0.7409], ["F", "2i", 0.0018, 0.3585, 0.2424], ["F", "2i", 0.0402, 0.1914, 0.7034], ["F", "2i", 0.4772, 0.7336, 0.5483], ["F", "2i", 0.5015, 0.7202, 0.9901]], "relaxed_in": "r²SCAN", "starting_structure": "a calculated one from the Alexandria database"}, "values": {"electron_mass_mₑ": 0.64, "electron_masses_by_direction_mₑ": {"at 24° from [10−1]": 0.53, "at 13° from [101]": 0.55, "at 8° from the normal to the ac plane": 0.96}, "electron_density_of_states_mass_mₑ": 0.65, "effective_density_of_conduction_states_at_300_K_per_cm3": 1.3e+19, "conduction_bottom_at": "zone-boundary point k = (0, 0.5, 0)", "distance_to_the_next_conduction_band_eV": 1.53, "hole_mass_mₑ": 5.4, "hole_masses_by_direction_mₑ": {"at 4° from a": 2.8, "at 10° from [011]": 7.7, "at 24° from b": 16}, "hole_density_of_states_mass_mₑ": 7.6, "effective_density_of_valence_states_at_300_K_per_cm3": 5.2e+20, "valence_top_at": "near k = (−0.5, 0.34, 0.24)", "distance_to_the_next_valence_band_eV": 0.09}, "ground_state": {"method": "r²SCAN", "program": "dft", "energy_above_hull_meV_per_atom": 69, "magnetic_order": "none"}, "notes_on_the_results": {"notes": ["HSE06 puts the valence top at zone-boundary point k = (0.5, 0.5, 0), so the holes' masses may differ from these."], "on_the_method": {"known_error": "We have no test on bands as narrow as its holes', whose masses depend strongly on the functional, and whose real carriers often hop as small polarons."}}, "run_times": {"this_property": ["r²SCAN single point with band energies, 5 runs (12 atoms, 48 k-points): from 6 s (bands at 141 k-points) to 16 s (bands at 320 k-points) on 16 vCPUs (Intel Xeon), summing to 51 s.", "r²SCAN single point with band energies (12 atoms, 48 k-points, bands at 1 k-point): 10 s on 4 vCPUs (Intel Xeon).", "BoltzTraP2, band interpolation and Boltzmann transport (12 atoms, 3 bands, 660 irreducible k-points): 9 s on 4 vCPUs (AMD EPYC).", "Together these used 15 vCPU-minutes."]}}